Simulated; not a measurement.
{"formula": "Li3Pu2ZrS6", "space_group": "C2/m", "property": "Bader charges", "method": {"name": "r²SCAN, with Bader's analysis of the density", "program": "our DFT code", "known_error": "In our tests on over 100 crystals, our DFT code's and VASP's mean charges of an element differed by 0.01 e in the median, and by about 0.3 e at most, in perchlorates, where our DFT code's match a calculation with all the electrons."}, "notes": ["A Bader charge is not an oxidation state: in a salt it's usually smaller, and in an alloy it also counts how the atoms share the space.", "Our own script averages the atoms' charges, and gives any maximum of the density on a bond between two like atoms of a non-metal or metalloid to those atoms.", "Electrons between the atoms, as in an electride, count as an atom's unless the density has a maximum there.", "The values leave out spin–orbit coupling.", "The remaining notes are on the crystal's structure and ground state.", "A partly filled 5f shell has several states in r²SCAN, and a calculation can end in one that is up to 0.1 eV per atom above the lowest, with another gap and another ranking of the magnetic orders. In our tests, r²SCAN's volumes for metals with moments on plutonium ran from 6% too small to 10% too large.", "The ground state's moments on plutonium are the spins alone, without the orbital moments that spin–orbit coupling brings. The real moments on plutonium, and their order, may be quite different, and in many such metals they vanish.", "DFT can miss strong correlation in the 5f bands of plutonium, so the real states at the Fermi level may be quite different.", "r²SCAN can give a metal moments that are too large, or that the real one lacks, and can choose the wrong order."], "caution": "The crystal's structure or ground state is in some doubt; see the notes after the results.", "values": {"mean_charges_e": {"Li": 0.91, "Pu": 1.71, "Zr": 2.08, "S": -1.37}, "mean_basin_volumes_Å3": {"Li": 3.9, "Pu": 20.3, "Zr": 13.2, "S": 29.9}}, "structure": {"cell": {"a": 6.828, "b": 11.667, "c": 6.529, "beta": 109.69}, "sites": [["Li", "2a", 0, 0, 0], ["Li", "4g", 0, 0.3476, 0], ["Pu", "4h", 0, 0.169, 0.5], ["Zr", "2d", 0, 0.5, 0.5], ["S", "4i", 0.2694, 0, 0.7463], ["S", "8j", 0.2401, 0.3437, 0.7514]], "relaxed_in": "r²SCAN", "starting_structure": "a calculated one from the Alexandria database"}, "ground_state": {"method": "r²SCAN", "program": "our DFT code", "energy_above_hull_meV_per_atom": 37, "magnetic_order": "ferromagnetic", "kind_of_order_is_decided_in_this_method": false}, "notes_on_the_results": {"notes": ["The remaining notes are on the crystal's structure and ground state.", "The magnetic order is undecided, since the lowest states are too close to rank with confidence."]}, "run_times": {"this_property": ["Our DFT code, r²SCAN single point with Bader charges (12 atoms, 8×8×8 k-mesh, spin-polarised): 2.2 min on 16 vCPUs (Intel Xeon)."]}}